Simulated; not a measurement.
{"material": "amorphous SiO₂/largely crystalline HfO₂ with an oxide layer of 75% La and 25% P", "family": "dipole layers between amorphous silica and largely crystalline hafnia", "design": {"dopant": "La", "codopant": "P", "share": 25}, "added_cations_1e14_per_cm2": {"La": 5.44, "P": 1.81}, "method": "Learned potentials made this structure. NEP89 quenched the two films, and PET-MAD relaxed them, and then, with every mass set to 25 u, melted the middle of the stack at 5000 K, held it at 3200 K for 4.5 ps, cooled it to 1400 K in 9 ps and then to 100 K, and relaxed it. r²SCAN at 500 eV (PAW, Γ point, dipole correction) then relaxed it for up to 12 steps, towards 0.12 eV/Å. Atoms tagged 0 stayed where the potentials put them, and those tagged 2 moved as one body. The undoped stacks' and crystalline oxides' values were calculated beforehand in the DFT code, with the same PAW files. A threshold shift is the vacuum step of a blank, which is the same stack with a layer of HfO₂, less this stack's. In trials with P alone, no chain of bonds joined the silica to the hafnia in 3 of 16 cells. The shift of such a cell is that of two separate faces with the oxide between them, and not of a bonded gate stack.", "check_against_measurements": "This method missed its check: for six elements, differences between mean shifts were 0.32 V off, where 0.25 was allowed and predicting no change gives 0.44. That supports a large change's direction, and not its size. The other quantities are unchecked. No measured shift was compared for P.", "limits": "There is no silicon channel, gate metal or fixed charge, and the layer was put at the interface by hand. The potentials have no explicit long-range electrostatics. PET-MAD's energies favour large dipoles more than r²SCAN's do, so it probably exaggerates differences between layers. The slab's free faces can set its gap. The melt's height is fixed by an assumed volume for each oxide, which the added thickness mostly repeats.", "note": "This is one small glass. Its step scatters from glass to glass by 0.6 to 1.2 V, depending on the layer, so only the mean of many is a prediction. A state's shares are as the DFT code divides it among the atoms, and another division would give other shares.", "zero_of_the_shifts": "The blank only adds HfO₂ to HfO₂, which should shift nothing, yet its vacuum step lies 0.26 ± 0.05 V from that of the stack with no layer, for an unknown cause. So the zero of these shifts is unsure by about that much, and those from the blank were mostly more negative than the measured ones.", "threshold_shift_of_all_cells_V": {"mean": -0.515, "standard_error": 0.074, "cells": 128, "mean_from_the_stack_with_no_layer": -0.25}, "r2SCAN": {"vacuum_step_hafnia_less_silica_eV": -0.995, "slab_gap_eV": 3.776, "highest_filled_state_shares": {"O": 0.95, "Si": 0.04, "Hf": 0.0, "P": 0.0, "La": 0.01}, "lowest_empty_state_shares": {"O": 0.39, "Si": 0.0, "Hf": 0.49, "P": 0.0, "La": 0.11}, "threshold_shift_V": -0.506, "largest_force_left_eV_per_angstrom": 0.308, "dopants": {"La": {"effective_coordination_number": 4.6, "oxygen_bond_angstrom": 2.383, "share_of_its_oxygens_on_Si": 0.43, "share_of_its_oxygens_on_Hf": 0.43}, "P": {"effective_coordination_number": 3.95, "oxygen_bond_angstrom": 1.538, "share_of_its_oxygens_on_Si": 0.38, "share_of_its_oxygens_on_Hf": 0.25}}, "Si_O_Si_bridges": 40, "oxygens_on_one_Si": 16, "O_O_bonds": 0}, "structure_from_the_learned_potentials": {"cell_angstrom": [10.5, 10.5, 30.0], "elements": "O Si O O O O Si O O O Si O O O Si O O Si O Si O Si O O O Si O Si Si O Si Si O O O O Si O O O O O Si O O O O O Si Si Si Si O O O O O O O O Si O O Si Si Si O O Si O Si O O Hf O Hf Hf Hf Hf O Hf O Hf Hf O O Hf O Hf O Hf O Hf O O Hf O O O Hf O Hf O O O O O O O O O O Hf O O O O O O O O O O O Hf Hf Hf O Hf O O Hf O O O O Hf O Hf O Hf O O O P P O O O O O La O La La O O O La O O O O La O La", "tags": "0101000010011010010001010111010000100011110111101101010110111110100100111122112212211212121122221111122122211221212221111222122111121211122221211111111111111111111111", "positions_angstrom": [[2.121, 7.28, 5.357], [0.686, 10.297, 12.002], [10.264, 1.556, 8.092], [4.656, 2.313, 15.254], [2.691, 8.242, 7.846], [8.355, 8.876, 6.911], [4.831, 10.38, 6.241], [0.05, 10.174, 6.131], [5.904, 2.587, 12.902], [6.27, 8.581, 8.479], [0.687, 0.964, 6.868], [0.018, 9.88, 13.446], [1.463, 2.564, 10.004], [10.127, 7.461, 5.728], [10.122, 8.32, 13.713], [0.096, 8.623, 8.144], [5.405, 4.219, 6.507], [5.398, 4.895, 10.202], [1.073, 3.748, 7.697], [0.381, 2.865, 8.851], [3.674, 9.359, 5.662], [9.238, 3.853, 11.114], [3.021, 3.514, 5.834], [1.891, 9.078, 11.771], [0.8, 4.905, 5.373], [5.51, 1.529, 14.148], [9.042, 5.401, 11.528], [6.582, 8.18, 17.67], [0.868, 6.426, 5.941], [4.149, 5.376, 11.115], [1.425, 3.586, 6.121], [3.498, 0.993, 8.463], [4.831, 1.484, 5.766], [4.603, 10.494, 7.833], [6.441, 0.775, 10.892], [6.742, 6.724, 6.75], [9.913, 8.779, 6.682], [4.023, 2.496, 8.065], [3.439, 0.675, 10.02], [2.492, 3.672, 12.212], [0.512, 7.718, 14.899], [5.572, 3.286, 10.36], [6.857, 8.356, 6.993], [2.179, 6.397, 12.371], [10.382, 7.544, 12.306], [9.679, 3.705, 9.546], [6.716, 5.586, 10.735], [1.055, 6.288, 7.559], [3.223, 5.112, 12.415], [7.776, 6.451, 11.54], [1.317, 7.613, 8.449], [7.253, 7.385, 14.437], [0.813, 2.128, 5.718], [8.006, 7.907, 10.914], [2.126, 0.716, 7.611], [6.963, 2.982, 16.654], [1.558, 1.159, 12.232], [6.137, 9.443, 5.997], [7.971, 2.899, 11.34], [1.34, 7.233, 10.005], [1.332, 7.522, 11.59], [10.442, 3.26, 12.025], [3.825, 5.174, 13.894], [5.452, 5.758, 7.12], [6.453, 2.338, 11.369], [3.242, 7.932, 6.329], [4.287, 6.706, 6.513], [10.109, 10.314, 10.836], [4.372, 2.923, 6.522], [5.309, 5.519, 8.727], [1.392, 2.657, 11.631], [8.602, 8.3, 14.262], [4.027, 2.117, 20.163], [7.912, 5.658, 19.4], [2.577, 3.364, 22.622], [4.327, 4.778, 23.108], [4.482, 5.59, 18.998], [9.588, 3.134, 20.572], [4.327, 10.026, 23.121], [6.081, 5.89, 22.828], [6.062, 8.41, 20.572], [9.576, 3.36, 22.626], [0.827, 4.776, 23.108], [2.658, 8.641, 20.5], [1.288, 7.198, 17.5], [2.577, 0.638, 22.825], [9.682, 8.266, 20.517], [4.326, 8.652, 24.593], [0.077, 2.694, 17.317], [7.823, 3.403, 24.581], [0.837, 0.576, 19.338], [0.618, 0.668, 17.192], [9.578, 2.11, 24.21], [2.576, 8.612, 22.638], [4.323, 3.406, 24.579], [0.828, 10.024, 23.121], [9.646, 9.715, 19.096], [7.808, 7.219, 20.769], [0.824, 1.974, 20.849], [0.715, 5.768, 18.763], [2.549, 9.992, 18.997], [7.829, 4.776, 23.111], [0.826, 6.21, 24.639], [7.714, 9.784, 20.934], [4.328, 0.967, 24.638], [6.074, 3.366, 22.624], [6.074, 8.614, 22.638], [0.667, 4.561, 20.892], [7.986, 4.544, 21.017], [0.828, 0.966, 24.64], [0.83, 3.405, 24.579], [7.122, 6.261, 15.541], [2.577, 7.357, 24.217], [4.367, 4.517, 20.938], [7.832, 6.21, 24.641], [9.577, 0.633, 22.83], [6.079, 0.638, 22.827], [0.84, 9.74, 21.011], [9.573, 1.809, 18.931], [6.372, 6.882, 18.676], [9.51, 4.334, 18.803], [9.578, 5.888, 22.823], [9.575, 8.61, 22.636], [4.327, 6.211, 24.637], [5.883, 2.936, 20.476], [7.826, 10.024, 23.123], [6.077, 2.114, 24.208], [9.449, 6.921, 18.9], [2.442, 3.335, 20.454], [7.791, 2.014, 20.71], [2.571, 4.962, 19.175], [2.578, 2.115, 24.207], [4.429, 9.649, 21.047], [2.576, 5.89, 22.823], [4.222, 7.34, 20.016], [6.349, 9.398, 18.767], [7.804, 0.566, 19.246], [7.827, 0.965, 24.643], [9.579, 7.356, 24.217], [0.827, 8.652, 24.593], [6.079, 7.359, 24.219], [6.177, 4.401, 19.085], [7.822, 8.65, 24.594], [1.045, 7.316, 20.282], [7.762, 1.814, 16.118], [4.794, 8.772, 15.513], [0.871, 4.503, 16.942], [6.079, 1.533, 18.945], [3.545, 8.142, 14.977], [6.001, 8.504, 14.523], [4.16, 5.38, 17.036], [4.085, 1.108, 17.868], [4.698, 10.202, 15.991], [8.095, 9.725, 9.737], [10.148, 8.939, 16.827], [1.84, 2.365, 18.588], [7.116, 6.607, 13.016], [5.211, 7.979, 16.809], [4.461, 9.895, 11.43], [7.957, 8.359, 16.956], [9.203, 2.34, 15.832], [7.072, 1.26, 14.812], [7.91, 0.64, 17.102], [2.213, 6.192, 15.634], [4.874, 0.288, 13.341], [5.585, 4.528, 15.43]]}, "structure_after_r2SCAN": {"cell_angstrom": [10.5, 10.5, 30.0], "elements": "O Si O O O O Si O O O Si O O O Si O O Si O Si O Si O O O Si O Si Si O Si Si O O O O Si O O O O O Si O O O O O Si Si Si Si O O O O O O O O Si O O Si Si Si O O Si O Si O O Hf O Hf Hf Hf Hf O Hf O Hf Hf O O Hf O Hf O Hf O Hf O O Hf O O O Hf O Hf O O O O O O O O O O Hf O O O O O O O O O O O Hf Hf Hf O Hf O O Hf O O O O Hf O Hf O Hf O O O P P O O O O O La O La La O O O La O O O O La O La", "tags": "0101000010011010010001010111010000100011110111101101010110111110100100111122112212211212121122221111122122211221212221111222122111121211122221211111111111111111111111", "positions_angstrom": [[2.121, 7.28, 5.357], [1.042, 10.22, 11.993], [10.264, 1.556, 8.092], [4.888, 1.997, 15.108], [2.691, 8.242, 7.846], [8.355, 8.876, 6.911], [4.831, 10.38, 6.241], [0.05, 10.174, 6.131], [6.057, 2.438, 12.783], [6.27, 8.581, 8.479], [0.687, 0.964, 6.868], [0.383, 9.701, 13.408], [1.503, 2.443, 9.922], [10.127, 7.461, 5.728], [10.372, 8.155, 13.592], [0.096, 8.623, 8.144], [5.405, 4.219, 6.507], [5.803, 4.838, 10.092], [1.073, 3.748, 7.697], [0.381, 2.865, 8.851], [3.674, 9.359, 5.662], [9.463, 3.824, 11.242], [3.021, 3.514, 5.834], [2.229, 9.015, 11.676], [0.8, 4.905, 5.373], [5.701, 1.26, 13.933], [9.209, 5.348, 11.704], [6.796, 7.878, 17.42], [0.868, 6.426, 5.941], [4.808, 5.299, 11.276], [1.425, 3.586, 6.121], [3.498, 0.993, 8.463], [4.831, 1.484, 5.766], [4.603, 10.494, 7.833], [6.798, 0.727, 10.747], [6.742, 6.724, 6.75], [9.913, 8.779, 6.682], [4.023, 2.496, 8.065], [3.505, 0.669, 10.016], [2.85, 3.612, 11.848], [0.64, 7.44, 14.802], [5.99, 3.226, 10.224], [6.857, 8.356, 6.993], [2.625, 6.324, 12.157], [10.748, 7.399, 12.22], [9.756, 3.709, 9.632], [7.253, 5.49, 10.203], [1.055, 6.288, 7.559], [3.59, 4.989, 12.288], [8.144, 6.456, 11.119], [1.317, 7.613, 8.449], [7.388, 7.315, 13.887], [0.813, 2.128, 5.718], [8.74, 7.701, 10.31], [2.126, 0.716, 7.611], [7.318, 2.723, 16.366], [1.789, 1.146, 12.24], [6.137, 9.443, 5.997], [8.252, 2.815, 11.528], [1.502, 7.174, 9.954], [1.685, 7.455, 11.52], [10.768, 3.302, 12.048], [3.989, 4.888, 13.828], [5.452, 5.758, 7.12], [6.751, 2.261, 11.308], [3.242, 7.932, 6.329], [4.287, 6.706, 6.513], [10.449, 10.27, 10.831], [4.372, 2.923, 6.522], [5.309, 5.519, 8.727], [1.642, 2.599, 11.534], [8.791, 8.17, 13.918], [4.248, 1.828, 19.965], [8.107, 5.393, 19.212], [2.776, 3.056, 22.404], [4.527, 4.47, 22.89], [4.684, 5.3, 18.803], [9.778, 2.854, 20.345], [4.526, 9.718, 22.903], [6.281, 5.582, 22.609], [6.267, 8.157, 20.346], [9.775, 3.053, 22.408], [1.026, 4.468, 22.89], [2.862, 8.331, 20.286], [1.527, 6.87, 17.364], [2.776, 0.33, 22.607], [9.886, 7.983, 20.318], [4.525, 8.344, 24.375], [0.325, 2.32, 17.046], [8.022, 3.095, 24.362], [1.049, 0.28, 19.139], [0.866, 0.328, 16.996], [9.777, 1.802, 23.992], [2.776, 8.304, 22.42], [4.523, 3.098, 24.36], [1.027, 9.716, 22.903], [9.837, 9.457, 18.918], [7.992, 6.935, 20.574], [1.015, 1.687, 20.632], [0.909, 5.434, 18.609], [2.746, 9.686, 18.796], [8.028, 4.468, 22.893], [1.026, 5.902, 24.42], [7.882, 9.513, 20.696], [4.527, 0.659, 24.42], [6.274, 3.058, 22.406], [6.274, 8.306, 22.42], [0.866, 4.269, 20.672], [8.156, 4.242, 20.81], [1.027, 0.658, 24.421], [1.029, 3.097, 24.36], [7.284, 5.954, 14.692], [2.777, 7.049, 23.999], [4.587, 4.219, 20.726], [8.032, 5.902, 24.423], [9.776, 0.325, 22.612], [6.278, 0.331, 22.609], [1.043, 9.448, 20.8], [9.794, 1.552, 18.668], [6.572, 6.598, 18.441], [9.674, 4.096, 18.638], [9.778, 5.58, 22.605], [9.775, 8.302, 22.418], [4.526, 5.904, 24.419], [6.105, 2.654, 20.246], [8.025, 9.716, 22.905], [6.277, 1.806, 23.99], [9.665, 6.666, 18.716], [2.658, 3.019, 20.237], [8.009, 1.718, 20.462], [2.78, 4.662, 18.998], [2.777, 1.807, 23.989], [4.633, 9.352, 20.829], [2.775, 5.583, 22.604], [4.423, 7.06, 19.785], [6.579, 9.11, 18.493], [8.002, 0.299, 18.985], [8.027, 0.657, 24.425], [9.778, 7.049, 23.999], [1.027, 8.344, 24.375], [6.278, 7.051, 24.001], [6.388, 4.122, 18.859], [8.022, 8.342, 24.376], [1.241, 7.022, 20.11], [8.029, 1.497, 15.832], [4.968, 8.48, 15.271], [1.084, 4.174, 16.788], [6.285, 1.273, 18.691], [3.746, 7.799, 14.747], [6.178, 8.385, 14.276], [4.374, 5.096, 16.852], [4.263, 0.802, 17.625], [4.801, 9.881, 15.799], [8.543, 9.776, 9.674], [10.364, 8.563, 16.72], [2.07, 2.047, 18.376], [7.156, 7.061, 12.281], [5.461, 7.648, 16.517], [4.855, 9.753, 10.998], [8.16, 7.925, 16.668], [9.49, 1.933, 15.522], [7.279, 0.956, 14.558], [8.119, 0.336, 16.845], [2.395, 5.868, 15.485], [5.107, 0.063, 13.048], [5.836, 4.246, 15.252]]}, "run_times": ["melt and quench of 2 cells with the learned potential PET-MAD, 64 runs (166 atoms): 2,518 to 6,995 s each on 4 vCPUs (AMD EPYC, Intel Xeon).", "r²SCAN relaxation, 128 runs (166 atoms): 120 to 967 s each on 16 vCPUs (AMD EPYC, Intel Xeon).", "HSE06 single point, 4 runs (166 atoms): 465 to 1,938 s each on 16 vCPUs (AMD EPYC, Intel Xeon)."]}